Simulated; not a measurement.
{"fragment": "OSiO", "formula": "SiO2", "face": "Mo(321)", "about": "Part of a survey of atoms and small clusters of C, B, Si and P, some with N or O, which a precursor or co-reactant might leave in the thermal atomic layer deposition of Mo on itself. The slab was cut from the crystal at rev-vdW-DF2's lattice (a = 3.149 Å), and is 8.2 Å thick, with its lowest 45% of atoms held. It has narrow (110) terraces, between close-packed steps. In rev-vdW-DF2's tests of this slab with Cl, CO and an adatom, a finer k-mesh than the energies' moved an energy of adsorption by up to 0.02 eV (0.9%), a wider cell (where the site was the same) by 0.010 eV (0.5%), and more held layers by 0.007 eV (0.4%), where the percentages are of those energies' mean size.", "method": "Plane-wave PAW DFT. rev-vdW-DF2 made the structures and vibrations, from starts that learned potentials proposed, and r²SCAN+rVV10, optB88-vdW and RPBE are single points on those structures. optB88-vdW is close kin to rev-vdW-DF2, so their agreement shows little, and RPBE has no dispersion, so it binds large fragments too weakly. A star marks what is adsorbed. Each fragment is alone in its cell on a clean face, where a film that grows is crowded and rough. Energies are electronic, with no zero-point energy unless they say so. The slab is Mo66, with its lowest 30 atoms held, in a cell of 1.11 nm² by 22.5 Å, with a dipole correction. Its k-mesh is 2×2 shifted for structures and 3×3 for energies, which are extrapolated from a Gaussian smearing of 0.2 eV. Each energy had a search for lower electronic states. rev-vdW-DF2's also tested for a magnet, and the other methods have spin only where it found one. Free molecules and solids were relaxed in rev-vdW-DF2 too, in cells and meshes of their own, and each method has one cutoff for them and the slab. Atoms count as bonded within 1.22 times the sum of their covalent radii plus 0.1 Å, and hollows of different stacking aren't told apart. Wavenumbers are with the slab held still, so by the reduced mass the stretch of a bond to one of its atoms is too low, by up to about half where that atom is much the lighter.", "search": "The learned potential PET-MAD relaxed 112 starts, which were made by docking it at random sites. It then tried 64 changes to the lowest. Another learned potential relaxed 144 more starts. DFT relaxed 5 of the proposed structures.", "known_errors": ["Against 9 binding energies of H, O and small molecules on Ru, Rh and Ir, derived from measurements, the mean absolute error was 0.33 eV (29% of the mean size) in rev-vdW-DF2, 0.49 (43%) in r²SCAN+rVV10, 0.33 (29%) in optB88-vdW and 0.29 (25%) in RPBE. In rev-vdW-DF2, all of them were too strong. RPBE's error is mostly that of NH₃ and two alkanes, which it binds too weakly or not at all. In rev-vdW-DF2, 7 differences between them of over 0.2 eV (0.61 on average) were 25% off, and 100% had the right sign. So rev-vdW-DF2 missed our pass mark (0.2 eV and 25%, with differences under 50% off and 85% right in sign). Trends between faces are barely tested. No measured case had a halogen, a precursor or a large ligand, or was on Mo or a compound.", "No measured case had B, Si, P, a bare cluster or a C–C scission, and the error in an energy of formation grows with each atom.", "A random 75 early fragments were searched again, about three times as hard and from another seed. In rev-vdW-DF2 that found a state over 0.1 eV lower (3% of a mean formation energy) in 6 of them, by at most 0.8 eV. The larger ones among them had had about 50 to 65 starts on PET-MAD, where later ones have 112."], "first_starts_that_became_something_else_on_PET-MAD": {"SiO* + O*": 1}, "formation_energy_eV": {"reaction": "2 H2O(g) + SiH4(g) → OSiO* + 4 H2(g)", "rev-vdW-DF2": -4.15, "r²SCAN+rVV10": -4.42, "optB88-vdW": -4.17, "RPBE": -3.13, "range": "1.29 eV, 33% of their mean size (0.27 eV without RPBE)", "signs": "agree"}, "in_rev-vdW-DF2": {"bonded": "O to 2 Mo (×2); Si to 6 Mo", "bonds_to_the_slab_Å": {"O1–Mo(s)": [2.14, 2.24], "Si2–Mo(s)": [2.42, 2.65, 2.66, 2.76, 2.85, 2.95], "O3–Mo(s)": [2.19, 2.32]}, "own_bonds_Å": {"O1–Si2": 1.69, "Si2–O3": 1.66}, "bader_charge_e": -1.29, "bader_charges_e": {"O1": -1.39, "Si2": 1.5, "O3": -1.4}, "work_function_eV": {"clean": 4.45, "with_it": 4.64}, "d_band_centre_of_the_bonded_atoms_when_clean_eV": -0.2, "largest_move_of_a_slab_atom_Å": 0.22, "wavenumbers_cm-1": "177 201 207 237 296 327 415 675 832", "poses_and_their_eV_above_it_on_the_structures_mesh": [["O to 2 Mo (×2); Si to 6 Mo", 0.0], ["O to 2 Mo (×2); Si to 4 Mo", 0.15], ["O to 3 Mo; Si to 5 Mo; O to 1 Mo", 0.17], ["O to 3 Mo; Si to 4 Mo; O to 2 Mo", 0.18], ["O to 2 Mo (×2); Si to 6 Mo", 0.19]], "structure_Å": "O1 0.00 0.00 1.50; Si2 1.18 0.79 0.59; O3 1.95 2.20 1.06; Mo(s) -1.59 0.33 0.11; Mo(s) 0.36 -1.67 0.05; Mo(s) 0.29 1.11 -1.64; Mo(s) 2.36 -0.78 -1.35; Mo(s) 3.36 1.63 -0.69; Mo(s) 1.35 3.49 -0.60"}, "run_times": ["a search for a fragment's poses with the learned potential PET-MAD (69 atoms): 343 s on 16 vCPUs (AMD EPYC).", "relaxations with a learned potential, and not DFT (69 atoms): 16 s on one shared H100.", "rev-vdW-DF2 relaxation of a slab, 6 runs (66 to 69 atoms): 29 to 168 s each on 16 vCPUs (AMD EPYC, Intel Xeon).", "rev-vdW-DF2 single point on a slab, with a search for lower electronic states, 3 runs (66 to 69 atoms): 15 to 330 s each on 16 vCPUs (AMD EPYC).", "r²SCAN+rVV10 single point on a slab, with a search for lower electronic states, 2 runs (66 to 69 atoms): 109 to 252 s each on 16 vCPUs (AMD EPYC, Intel Xeon).", "optB88-vdW single point on a slab, with a search for lower electronic states, 2 runs (66 to 69 atoms): 31 to 66 s each on 16 vCPUs (AMD EPYC).", "RPBE single point on a slab, with a search for lower electronic states, 2 runs (66 to 69 atoms): 29 to 45 s each on 16 vCPUs (AMD EPYC).", "rev-vdW-DF2 force constants of an adsorbate by finite differences in the DFT code (69 atoms): 354 s on 16 vCPUs (AMD EPYC)."]}